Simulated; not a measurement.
{"series": "Responses to fields and strains: Hf0.5Zr0.5O2 with 2 X on cation sites, in a cell of 32 formula units, as a (001) film at +3% strain", "what_changes": "the element X", "about": "These values are gathered from the members' own records, and the series may have further members that aren't given here. A pair of members is compared in the methods that have both. The methods disagree on it if two put it in opposite orders, each by more than any stated margin, and it's otherwise too close to tell if one is within that margin. Signs are counted likewise. A percentage is null where the mean size is within the margin. Agreement between methods doesn't show that they're right.", "quantities": [{"quantity": "the polar phase's static permittivity normal to the film", "methods_and_checks": ["DFT, for one domain at 0 K, from structures that the learned potential PET-MAD proposed. Each functional has its own relaxations. Against measurements, the static permittivity of stress-free cells in r²SCAN+rVV10 had errors of −31 to +145% (8 values) in HfO2 and its alloys and −11 to +27% (6 values) in ZrO2 and its alloys."], "members": [{"member": "Si", "note": "No value in r²SCAN+rVV10. It relaxed to a structure nearer to the monoclinic phase."}, {"member": "Ge", "note": "No value in r²SCAN+rVV10. It relaxed to a structure nearer to the monoclinic phase."}, {"member": "Ce", "r²SCAN+rVV10": 29.3, "r²SCAN": 32.0, "PBEsol": 30.5, "LDA": 27.6}, {"member": "Ti", "r²SCAN+rVV10": 31.0, "PBEsol": 32.5, "LDA": 28.4}], "agreement": {"margin": 0.3, "all methods": {"on_each_member's_sign": {"agree": 2, "disagree": 0}, "on_each_pair's_order": {"agree": 1, "disagree": 0}}, "PBEsol against r²SCAN+rVV10": {"on_each_member's_sign": {"agree": 2, "disagree": 0}, "on_each_pair's_order": {"agree": 1, "disagree": 0}, "mean_difference": 1.35, "mean_absolute_difference_as_percent_of_the_mean_size": 4.5, "mean_absolute_difference_in_changes_between_members_as_percent_of_their_mean_size": 17.6}, "LDA against r²SCAN+rVV10": {"on_each_member's_sign": {"agree": 2, "disagree": 0}, "on_each_pair's_order": {"agree": 1, "disagree": 0}, "mean_difference": -2.15, "mean_absolute_difference_as_percent_of_the_mean_size": 7.1, "mean_absolute_difference_in_changes_between_members_as_percent_of_their_mean_size": 52.9}}}, {"quantity": "the polar phase's e33, in C/m²", "methods_and_checks": ["DFT, for one domain at 0 K, from structures that the learned potential PET-MAD proposed. Each functional has its own relaxations. Signs are for an axis along the polarisation, as counted from the fluorite structure. This quantity wasn't checked against measurements in HfO2 or ZrO2."], "members": [{"member": "Si", "note": "No value in r²SCAN+rVV10. It relaxed to a structure nearer to the monoclinic phase."}, {"member": "Ge", "note": "No value in r²SCAN+rVV10. It relaxed to a structure nearer to the monoclinic phase."}, {"member": "Ce", "r²SCAN+rVV10": -2.65, "r²SCAN": -2.94, "PBEsol": -2.56, "LDA": -2.56}, {"member": "Ti", "r²SCAN+rVV10": -2.72, "PBEsol": -2.66, "LDA": -2.48}], "agreement": {"margin": 0.015, "all methods": {"on_each_member's_sign": {"agree": 2, "disagree": 0}, "on_each_pair's_order": {"agree": 0, "disagree": 1}}, "PBEsol against r²SCAN+rVV10": {"on_each_member's_sign": {"agree": 2, "disagree": 0}, "on_each_pair's_order": {"agree": 1, "disagree": 0}, "mean_difference": 0.075, "mean_absolute_difference_as_percent_of_the_mean_size": 2.8, "mean_absolute_difference_in_changes_between_members_as_percent_of_their_mean_size": 42.9}, "LDA against r²SCAN+rVV10": {"on_each_member's_sign": {"agree": 2, "disagree": 0}, "on_each_pair's_order": {"agree": 0, "disagree": 1}, "mean_difference": 0.165, "mean_absolute_difference_as_percent_of_the_mean_size": 6.1, "mean_absolute_difference_in_changes_between_members_as_percent_of_their_mean_size": 214.3}}}, {"quantity": "the polar phase's d33 with its plane clamped, in pm/V", "methods_and_checks": ["DFT, for one domain at 0 K, from structures that the learned potential PET-MAD proposed. Each functional has its own relaxations. Signs are for an axis along the polarisation, as counted from the fluorite structure. This quantity wasn't checked against measurements in HfO2 or ZrO2."], "members": [{"member": "Si", "note": "No value in r²SCAN+rVV10. It relaxed to a structure nearer to the monoclinic phase."}, {"member": "Ge", "note": "No value in r²SCAN+rVV10. It relaxed to a structure nearer to the monoclinic phase."}, {"member": "Ce", "note": "Its own record lists a doubt. The polar phase's softest strain has a modulus of 43 GPa in r²SCAN+rVV10, 18 GPa in r²SCAN, 39 GPa in PBEsol and 60 GPa in LDA, so the constants d that involve it are uncertain.", "r²SCAN+rVV10": -8.23, "r²SCAN": -9.48, "PBEsol": -8.23, "LDA": -7.96}, {"member": "Ti", "note": "Its own record lists a doubt. The polar phase's softest strain has a modulus of 19 GPa in r²SCAN+rVV10, 12 GPa in PBEsol and 50 GPa in LDA, so the constants d that involve it are uncertain.", "r²SCAN+rVV10": -9.48, "PBEsol": -11.24, "LDA": -7.48}], "agreement": {"margin": 0.05, "all methods": {"on_each_member's_sign": {"agree": 2, "disagree": 0}, "on_each_pair's_order": {"agree": 0, "disagree": 1}}, "PBEsol against r²SCAN+rVV10": {"on_each_member's_sign": {"agree": 2, "disagree": 0}, "on_each_pair's_order": {"agree": 1, "disagree": 0}, "mean_difference": -0.88, "mean_absolute_difference_as_percent_of_the_mean_size": 9.9, "mean_absolute_difference_in_changes_between_members_as_percent_of_their_mean_size": 140.8}, "LDA against r²SCAN+rVV10": {"on_each_member's_sign": {"agree": 2, "disagree": 0}, "on_each_pair's_order": {"agree": 0, "disagree": 1}, "mean_difference": 1.14, "mean_absolute_difference_as_percent_of_the_mean_size": 12.8, "mean_absolute_difference_in_changes_between_members_as_percent_of_their_mean_size": 138.4}}}, {"quantity": "the monoclinic phase's static permittivity normal to the film, with its long axis (when stress-free) in the film's plane and its twofold axis in the film's plane", "methods_and_checks": ["DFT, for one domain at 0 K, from structures that the learned potential PET-MAD proposed. Each functional has its own relaxations. Against measurements, the static permittivity of stress-free cells in r²SCAN+rVV10 had errors of −31 to +145% (8 values) in HfO2 and its alloys and −11 to +27% (6 values) in ZrO2 and its alloys."], "members": [{"member": "Si", "r²SCAN+rVV10": 19.8, "r²SCAN": 20.3, "PBEsol": 20.7, "LDA": 19.7}, {"member": "Ge", "r²SCAN+rVV10": 20.9, "r²SCAN": 20.9, "PBEsol": 21.8, "LDA": 20.9}, {"member": "Ce", "r²SCAN+rVV10": 21.8, "r²SCAN": 22.3, "PBEsol": 22.9, "LDA": 21.8}, {"member": "Ti", "r²SCAN+rVV10": 22.8, "r²SCAN": 23.5, "PBEsol": 23.7, "LDA": 22.4}], "agreement": {"margin": 0.2, "all methods": {"on_each_member's_sign": {"agree": 4, "disagree": 0}, "on_each_pair's_order": {"agree": 6, "disagree": 0}}, "r²SCAN against r²SCAN+rVV10": {"on_each_member's_sign": {"agree": 4, "disagree": 0}, "on_each_pair's_order": {"agree": 6, "disagree": 0}, "mean_difference": 0.425, "mean_absolute_difference_as_percent_of_the_mean_size": 2.0, "mean_absolute_difference_in_changes_between_members_as_percent_of_their_mean_size": 21.2}, "PBEsol against r²SCAN+rVV10": {"on_each_member's_sign": {"agree": 4, "disagree": 0}, "on_each_pair's_order": {"agree": 6, "disagree": 0}, "mean_difference": 0.95, "mean_absolute_difference_as_percent_of_the_mean_size": 4.5, "mean_absolute_difference_in_changes_between_members_as_percent_of_their_mean_size": 6.1}, "LDA against r²SCAN+rVV10": {"on_each_member's_sign": {"agree": 4, "disagree": 0}, "on_each_pair's_order": {"agree": 6, "disagree": 0}, "mean_difference": -0.125, "mean_absolute_difference_as_percent_of_the_mean_size": 0.6, "mean_absolute_difference_in_changes_between_members_as_percent_of_their_mean_size": 13.1}}}]}